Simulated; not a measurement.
{"formula": "NiPt", "space_group": "P4/mmm", "property": "dilute substitutional solute", "of": {"solute": "Sc"}, "method": {"name": "r²SCAN supercell, relaxed in a fixed cell and corrected for its strain", "program": "dft", "known_error": "In pure non-magnetic metals, plain r²SCAN missed 22 measured heats of solution by 0.13 eV on average and up to 0.5, 32 changes of volume by 0.6 Å³ and up to 3.8, with transition metals' the worst, and 18 bindings with a vacancy by 0.07 eV and up to 0.2, and all three heats at saturation were 0.3 to 0.7 eV too high; no compound was checked; no magnet was checked in this functional."}, "notes": ["One atom of Sc took the place of one of Ni or Pt in a ferromagnetic supercell of 64 atoms that repeats every 10.5 Å, and the atoms were relaxed in the fixed cell. Each of two unlike sites was calculated.", "No site between the atoms was calculated. Each relaxation kept its starting symmetry, so a lower form with less would have been missed. Zero-point motion and the entropy of vibrations are left out.", "The values leave out spin–orbit coupling.", "The remaining notes are on the crystal's structure and ground state.", "r²SCAN can give a metal moments that are too large, or that the real one lacks, and can choose the wrong order."], "caution": "The crystal's structure or ground state is in some doubt; see the notes after the results.", "values": {"replaces": "Ni", "heat_of_solution_from_its_element_eV": -2.86, "chemical_potential_of_the_replaced_atom_for_that_heat_from_its_element_eV": -0.16, "heat_of_solution_at_saturation_eV": 1.08, "change_of_volume_Å3_per_solute_atom": 7.7}, "structure": {"cell": {"a": 2.71, "c": 3.572}, "sites": [["Ni", "1a", 0, 0, 0], ["Pt", "1d", 0.5, 0.5, 0.5]], "relaxed_in": "r²SCAN", "starting_structure": "a calculated one from the Materials Project"}, "ground_state": {"method": "r²SCAN", "program": "dft", "energy_above_hull_meV_per_atom": 0, "magnetic_order": "ferromagnetic"}, "notes_on_the_results": {"notes": ["Its heat of solution on Ni is −2.86 eV, counted from hcp Sc (space group P6_3/mmc, ferromagnetic in r²SCAN, unlike the real metal; the moments lower it by about 40 meV per atom), so dissolving it gives off heat. That is for the growth of the host that favours the solute most, with a chemical potential, counted from the element at 0 K, of −0.16 eV for Ni, in equilibrium with solid Ni₃Pt₅ from Alexandria. It would be −1.99 eV on Pt, in the growth that favours each. So those differences aren't site preferences. In a growth in which the host is poorest in Ni, the Sc prefers the site of Ni to that of Pt by 0.98 eV. In a growth in which the host is poorest in Pt, the Sc prefers the site of Ni to that of Pt by 0.76 eV. At saturation the heat on Ni is 1.08 eV, with chemical potentials, counted from the elements at 0 K, of −3.83 eV for Sc and −0.05 eV for Ni, in equilibrium with solid Ni₃Pt from the Materials Project and solid ScPt₃ from the Materials Project. The higher that is, the less dissolves.", "Relaxing moves the nearest atoms: 8 Pt by 0.04 Å outwards on average; 4 Ni by 0.03 Å outwards on average. By the cell's stress and the host's bulk modulus, each atom of Sc would swell the crystal by 7.7 Å³, or 59% of a mean atom's volume. For the fixed cell's strain, 0.03 eV has been taken off its energy there. The Sc has next to no moment. It changes the crystal's net moment by −2.08 μB.", "The remaining notes are on the crystal's structure and ground state.", "Learned potentials relaxed some other structures of this formula and put them higher, and DFT didn't calculate them, so one may still be lower."]}, "run_times": {"this_property": ["Choice of a supercell: 3 s on 16 vCPUs (Intel Xeon).", "r²SCAN single point, 3 runs (2 atoms, 6,144 k-points, spin-polarised): 10 to 19 s each on 4 vCPUs (AMD EPYC), summing to 46 s.", "r²SCAN single point, 6 runs (64 atoms, spin-polarised): from 74 s (3×3×3 k-mesh) to 8.4 min (192 k-points) on 16 vCPUs (AMD EPYC), summing to 22 min.", "r²SCAN relaxation in a fixed cell, 4 runs (64 atoms, 3×3×3 k-mesh, spin-polarised): from 98 s (5 steps) to 3.5 min (9 steps) on 16 vCPUs (AMD EPYC), summing to 9.7 min.", "Together these used 8.5 vCPU-hours.", "Its runs, timed or not, include those on the perfect crystal, but not any shared ones behind its elements' energies and its competing phases."]}}